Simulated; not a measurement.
{"fragment": "BCl2", "formula": "BCl2", "covered_by": "B*, 26 in the cell, or 23.4 a nm²", "face": "Mo(321)", "about": "Part of a network of reactions for the thermal atomic layer deposition of Mo on itself. The slab was cut from the crystal at rev-vdW-DF2's lattice (a = 3.149 Å), and is 8.2 Å thick, with its lowest 45% of atoms held. It has narrow (110) terraces, between close-packed steps. In rev-vdW-DF2's tests of this slab with Cl, CO and an adatom, a finer k-mesh than the energies' moved an energy of adsorption by up to 0.02 eV (0.9%), a wider cell (where the site was the same) by 0.010 eV (0.5%), and more held layers by 0.007 eV (0.4%), where the percentages are of those energies' mean size.", "method": "Plane-wave PAW DFT in our DFT code. rev-vdW-DF2 made the structures and vibrations, from starts that learned potentials proposed, and r²SCAN+rVV10, optB88-vdW and RPBE are single points on those structures. optB88-vdW is close kin to rev-vdW-DF2, so their agreement shows little. RPBE has no dispersion, so it binds large fragments too weakly, to the slab and to each other. A star marks what is adsorbed. Energies are electronic, with no zero-point energy unless they say so. PET-MAD ran with D3 dispersion. The slab is Mo66, with its lowest 30 atoms held, in a cell of 1.11 nm² by 25 Å, with a dipole correction. Its k-mesh is 2×2 shifted for structures and 3×3 for energies, which are extrapolated from a Gaussian smearing of 0.2 eV. Each energy had a search for lower electronic states. rev-vdW-DF2's also tested for a magnet, and the other methods have spin only where it found one. In a bond or a structure the slab's atoms are marked (s) and the layer's (l), and z is from the slab's highest atom under the layer alone. Atoms count as bonded within 1.22 times the sum of their covalent radii plus 0.1 Å, and hollows of different stacking aren't told apart. Wavenumbers are with the slab held still, so by the reduced mass the stretch of a bond to one of its atoms is too low, by up to about half where that atom is much the lighter. The layer is held still too, so the stretch of a heavy atom's bond to one of its light atoms can be several times too low. The layer serves as the surface. Its atoms stay near their places in the lowest arrangement found in which all touch the slab, and none of the slab's moves by over about 1.8 Å. Each energy is taken against that layer alone. Whatever the equation names is added to the whole layer. Whether such a layer would form, or last at a process's temperature, isn't tested here.", "the_layer_alone_in_rev-vdW-DF2": {"copies_by_their_bonds": {"B to 3 Mo": 17, "B to 4 Mo": 5, "B to 5 Mo": 3, "B to 2 Mo": 1}, "contacts_of_bonding_length_between_copies": {"B–B": 41}, "it_rebuilds_the_face": "It moves atoms of the slab by up to about 1.4 Å."}, "known_errors": ["Against 9 binding energies of H, O and small molecules on Ru, Rh and Ir, derived from measurements, the mean absolute error was 0.33 eV (29% of the mean size) in rev-vdW-DF2, 0.49 (43%) in r²SCAN+rVV10, 0.33 (29%) in optB88-vdW and 0.29 (25%) in RPBE. In rev-vdW-DF2, all of them were too strong. RPBE's error is mostly that of NH₃ and two alkanes, which it binds too weakly or not at all. In rev-vdW-DF2, 7 differences between them of over 0.2 eV (0.61 on average) were 25% off, and 100% had the right sign. So rev-vdW-DF2 missed our pass mark (0.2 eV and 25%, with differences under 50% off and 85% right in sign). Trends between faces are barely tested. No measured case had a halogen, a precursor or a large ligand, or was on Mo or a compound.", "That check is of clean faces. Among spectators only two values were checked, water's binding among O on Ru and CO's barrier to burning among O on Rh (with 0.44 of a layer, against the measured 0.5), and the mean absolute error was 0.18 eV (20% of the mean size) in rev-vdW-DF2, 0.33 (37%) in r²SCAN+rVV10, 0.18 (21%) in optB88-vdW and 0.27 (30%) in RPBE. These are too few for a pass.", "A lower arrangement may exist. A fragment that is no step's reactant has seldom had such a start.", "Of 161 random states and tops on covered faces, a search twice as long from another seed found one lower by over 0.1 eV for 29 (18%), by 1.12 eV at most, and only a higher one for 25. It found one for 1 of the 2 that had none.", "In 14 random cases with no spin in the narrower cells, VASP's r²SCAN+rVV10 gave the saddles' heights over their two ends within 0.008 eV of this program's on average (1.0% of their mean size), and 0.04 eV at worst."], "search": "The learned potential PET-MAD relaxed 112 starts, and then 64 changes to the lowest. Another learned potential relaxed the lowest again, with more starts. DFT relaxed 4 of the proposed structures.", "reaction": "2 HCl(g) + BH3(g) → BCl2* + 2.5 H2(g)", "its_energy_eV": {"covered": {"rev-vdW-DF2": -2.88, "r²SCAN+rVV10": -2.92, "optB88-vdW": -2.81, "RPBE": -1.97, "range": "0.95 eV, 36% of their mean size (0.11 eV without RPBE)", "signs": "agree"}}, "in_rev-vdW-DF2": {"bonded": "B to 2 B; Cl to 1 Mo", "bonds_to_the_slab_Å": {"B2–B(l)": [1.74, 1.8], "Cl3–Mo(s)": [2.9]}, "own_bonds_Å": {"Cl1–B2": 1.77, "B2–Cl3": 1.86}, "bader_charge_e": -0.23, "bader_charges_e": {"Cl1": -0.67, "B2": 1.06, "Cl3": -0.62}, "work_function_eV": {"the_layer_alone": 5.29, "with_it": 5.53}, "structure_Å": "Cl1 0.00 0.00 3.66; B2 0.22 1.11 2.30; Cl3 0.91 2.79 2.74; B(l) -0.70 0.97 0.83; B(l) 1.04 0.78 0.73; Mo(s) 1.97 2.89 0.04"}, "notes": ["On the clean face it relaxed to BCl* + Cl*."], "run_times": ["a search for a fragment's layers with the learned potential PET-MAD (92 atoms): 2,033 s on 16 vCPUs (AMD EPYC).", "anneals by molecular dynamics, and relaxations with a learned potential, and not DFT (92 atoms): 114 s on one shared H100.", "relaxations with a learned potential, and not DFT, 2 runs (92 to 95 atoms): 2 to 18 s each on one shared H100.", "rev-vdW-DF2 relaxation of a slab in our DFT code, 8 runs (92 to 95 atoms): 84 to 456 s each on 16 vCPUs (AMD EPYC, Intel Xeon).", "rev-vdW-DF2 single point on a slab in our DFT code, with a search for lower electronic states, 5 runs (92 to 95 atoms): 32 to 1,191 s each on 16 vCPUs (AMD EPYC, Intel Xeon).", "a search for a fragment's poses with the learned potential PET-MAD (95 atoms): 672 s on 16 vCPUs (Intel Xeon).", "r²SCAN+rVV10 single point on a slab in our DFT code, with a search for lower electronic states, 2 runs (92 to 95 atoms): 341 to 358 s each on 16 vCPUs (Intel Xeon).", "optB88-vdW single point on a slab in our DFT code, with a search for lower electronic states, 2 runs (92 to 95 atoms): 126 to 284 s each on 16 vCPUs (AMD EPYC, Intel Xeon).", "RPBE single point on a slab in our DFT code, with a search for lower electronic states, 2 runs (92 to 95 atoms): 66 to 81 s each on 16 vCPUs (AMD EPYC, Intel Xeon).", "rev-vdW-DF2 force constants of an adsorbate by finite differences in our DFT code (95 atoms): 427 s on 16 vCPUs (AMD EPYC)."]}